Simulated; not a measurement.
{"formula": "ScPd2AuZn2", "space_group": "P-3m1", "property": "Mössbauer parameters", "of": {"nucleus": "197Au"}, "method": {"name": "r²SCAN", "program": "dft", "known_error": "Those of linear gold(I) were 11 to 38% too small, and those of square-planar gold(III) up to 1.9 mm/s off, most of all where the measured one is near zero."}, "notes": ["Spin–orbit coupling is left out, which can move the gradients at and beside Au. In our tests it moved some heavy elements' by next to nothing, and Bi's in Bi₂Se₃ by over half.", "The line was fitted to shifts from −1.47 to +2.45 mm/s, so one outside that range may be further off."], "values": {"sites": {"Au": {"isomer_shift_mm_per_s": null, "quadrupole_splitting_mm_per_s": 1.57, "Vzz_1e21_V_per_m2": 14.8, "asymmetry": 0, "Vzz_axis": "along c (towards a neighbouring Sc)"}}}, "structure": {"cell": {"a": 4.43, "c": 5.545}, "sites": [["Sc", "1a", 0, 0, 0], ["Pd", "2d", "1/3", "2/3", 0.1797], ["Au", "1b", 0, 0, 0.5], ["Zn", "2d", "1/3", "2/3", 0.6765]], "relaxed_in": "r²SCAN", "starting_structure": "a calculated one from the Alexandria database"}, "ground_state": {"method": "r²SCAN", "program": "dft", "energy_above_hull_meV_per_atom": 89, "magnetic_order": "none"}, "notes_on_the_results": {"notes": ["The parameters are for atoms at rest. Velocities are for the γ ray of 77.3 keV. The splitting has the sign of eQVzz, for the ground level's tabulated quadrupole moment Q of +547 mb (Stone, IAEA, INDC(NDS)-0833, 2021).", "At Au the isomer shift comes out as +3.51 mm/s.", "By Löwdin's projections in the DFT code, Au's d orbitals hold 9.70 electrons, and dxy + dx²−y² − (dxz + dyz)/2 − dz² is +0.06, with z along the axis of Vzz. These counts move charge from anions to cations, so they compare only between sites with like neighbours, and to about 0.03 electron. A positive imbalance makes Vzz more positive, but uneven p orbitals, which aren't counted, often outweigh it.", "The isomer shift is against a source in Pt, from the density at the nucleus by a straight line that is fitted to the measured shifts of 12 sites. It misses those by nearly a fifth of their range, so the shift isn't given as a value."]}, "run_times": {"this_property": ["r²SCAN single point with electric field gradients (6 atoms, 4,500 k-points): 25 s on 4 vCPUs (Intel Xeon).", "r²SCAN single point with electric field gradients on a coarser k-mesh as a check (6 atoms, 2,304 k-points): 40 s on 4 vCPUs (Intel Xeon).", "r²SCAN single point (6 atoms, 972 k-points): 17 s on 4 vCPUs (AMD EPYC).", "Together these used 5.5 vCPU-minutes."]}}